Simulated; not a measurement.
{"series": "Ions by the loss of OiPr from MMe(OiPr), in the gas", "what_changes": "the central atom, M", "about": "These values are gathered from the members' own records, and the series may have further members that aren't given here. A pair of members is compared in the methods that have both. The methods disagree on it if two put it in opposite orders, each by more than any stated margin, and it's otherwise too close to tell if one is within that margin. Signs are counted likewise. A percentage is null where the mean size is within the margin. Agreement between methods doesn't show that they're right.", "quantities": [{"quantity": "the threshold at 0 K of dissociative attachment, with the electron on what is lost, in eV", "methods_and_checks": ["A threshold is the least energy that an electron has to bring for the parts at rest, with no barrier or resonance calculated, and a negative one means that the step gives out energy. Single points in PySCF, in a triple-zeta basis with diffuse functions (quadruple zeta for CCSD(T)), on ωB97X-D3(BJ) structures, with a shared spin–orbit shift and, unless the value is vertical, zero-point energy. A member may never have been made. Each ion has the lowest form that any start reached. Other isomers weren't searched for, and may lie lower. Thresholds of attachment aren't checked against measurements."], "members": [{"member": "e⁻ + ZnMe(OiPr) → ZnMe + OiPr⁻", "ωB97M-V": 2.07, "PBE0-D3(BJ)": 1.99, "r²SCAN-D4": 1.98, "B2GP-PLYP-D3(BJ)": 2.08, "CCSD(T)": 2.23}, {"member": "e⁻ + BMe(OiPr) → BMe + OiPr⁻", "ωB97M-V": 2.9, "PBE0-D3(BJ)": 3.27, "r²SCAN-D4": 3.29, "B2GP-PLYP-D3(BJ)": 3.09, "CCSD(T)": 2.86}, {"member": "e⁻ + AlMe(OiPr) → AlMe + OiPr⁻", "ωB97M-V": 1.54, "PBE0-D3(BJ)": 1.77, "r²SCAN-D4": 1.89, "B2GP-PLYP-D3(BJ)": 1.74, "CCSD(T)": 1.63}, {"member": "e⁻ + GaMe(OiPr) → GaMe + OiPr⁻", "ωB97M-V": 0.54, "PBE0-D3(BJ)": 0.68, "r²SCAN-D4": 0.77, "B2GP-PLYP-D3(BJ)": 0.69, "CCSD(T)": 0.6}, {"member": "e⁻ + InMe(OiPr) → InMe + OiPr⁻", "ωB97M-V": 0.17, "PBE0-D3(BJ)": 0.24, "r²SCAN-D4": 0.33, "B2GP-PLYP-D3(BJ)": 0.18, "CCSD(T)": 0.14}], "agreement": {"margin": 0.05, "all methods": {"on_each_member's_sign": {"agree": 5, "disagree": 0}, "on_each_pair's_order": {"agree": 10, "disagree": 0}}, "PBE0-D3(BJ) against ωB97M-V": {"on_each_member's_sign": {"agree": 5, "disagree": 0}, "on_each_pair's_order": {"agree": 10, "disagree": 0}, "mean_difference": 0.146, "mean_absolute_difference_as_percent_of_the_mean_size": 12.3, "mean_absolute_difference_in_changes_between_members_as_percent_of_their_mean_size": 15.2}, "r²SCAN-D4 against ωB97M-V": {"on_each_member's_sign": {"agree": 5, "disagree": 0}, "on_each_pair's_order": {"agree": 10, "disagree": 0}, "mean_difference": 0.208, "mean_absolute_difference_as_percent_of_the_mean_size": 16.9, "mean_absolute_difference_in_changes_between_members_as_percent_of_their_mean_size": 16.5}, "B2GP-PLYP-D3(BJ) against ωB97M-V": {"on_each_member's_sign": {"agree": 5, "disagree": 0}, "on_each_pair's_order": {"agree": 10, "disagree": 0}, "mean_difference": 0.112, "mean_absolute_difference_as_percent_of_the_mean_size": 7.8, "mean_absolute_difference_in_changes_between_members_as_percent_of_their_mean_size": 8.0}, "CCSD(T) against ωB97M-V": {"on_each_member's_sign": {"agree": 5, "disagree": 0}, "on_each_pair's_order": {"agree": 10, "disagree": 0}, "mean_difference": 0.048, "mean_absolute_difference_as_percent_of_the_mean_size": 5.3, "mean_absolute_difference_in_changes_between_members_as_percent_of_their_mean_size": 7.4}}}, {"quantity": "the threshold at 0 K of dissociative ionisation, in eV", "methods_and_checks": ["A threshold is the least energy that an electron has to bring for the parts at rest, with no barrier or resonance calculated, and a negative one means that the step gives out energy. Single points in PySCF, in a triple-zeta basis with diffuse functions (quadruple zeta for CCSD(T)), on ωB97X-D3(BJ) structures, with a shared spin–orbit shift and, unless the value is vertical, zero-point energy. A member may never have been made. Each ion has the lowest form that any start reached. Other isomers weren't searched for, and may lie lower. The check that follows covers only the members that are marked as within it. On 16 measured thresholds of dissociative ionisation (of halomethanes, three hydrides and three carbonyls), ωB97M-V is off by a mean of 0.25 eV (2.1%), which passes the limit of 3% that was set beforehand, as do its trends."], "members": [{"member": "e⁻ + ZnMe(OiPr) → ZnMe⁺ + OiPr + 2 e⁻", "ωB97M-V": 11.05, "PBE0-D3(BJ)": 10.92, "r²SCAN-D4": 11.09, "B2GP-PLYP-D3(BJ)": 11.1, "CCSD(T)": 11.3}, {"member": "e⁻ + BMe(OiPr) → BMe⁺ + OiPr + 2 e⁻", "ωB97M-V": 13.42, "PBE0-D3(BJ)": 13.42, "r²SCAN-D4": 13.32, "B2GP-PLYP-D3(BJ)": 13.48, "CCSD(T)": 13.56}, {"member": "e⁻ + AlMe(OiPr) → AlMe⁺ + OiPr + 2 e⁻", "ωB97M-V": 11.0, "PBE0-D3(BJ)": 11.04, "r²SCAN-D4": 11.12, "B2GP-PLYP-D3(BJ)": 11.19, "CCSD(T)": 11.31}, {"member": "e⁻ + GaMe(OiPr) → GaMe⁺ + OiPr + 2 e⁻", "ωB97M-V": 10.09, "PBE0-D3(BJ)": 10.03, "r²SCAN-D4": 10.16, "B2GP-PLYP-D3(BJ)": 10.22, "CCSD(T)": 10.31}, {"member": "e⁻ + InMe(OiPr) → InMe⁺ + OiPr + 2 e⁻", "ωB97M-V": 9.3, "PBE0-D3(BJ)": 9.16, "r²SCAN-D4": 9.25, "B2GP-PLYP-D3(BJ)": 9.28, "CCSD(T)": 9.39}], "agreement": {"margin": 0.05, "all methods": {"on_each_member's_sign": {"agree": 5, "disagree": 0}, "on_each_pair's_order": {"agree": 9, "disagree": 0, "too_close_to_tell": 1}}, "PBE0-D3(BJ) against ωB97M-V": {"on_each_member's_sign": {"agree": 5, "disagree": 0}, "on_each_pair's_order": {"agree": 9, "disagree": 0, "too_close_to_tell": 1}, "mean_difference": -0.058, "mean_absolute_difference_as_percent_of_the_mean_size": 0.7, "mean_absolute_difference_in_changes_between_members_as_percent_of_their_mean_size": 5.3}, "r²SCAN-D4 against ωB97M-V": {"on_each_member's_sign": {"agree": 5, "disagree": 0}, "on_each_pair's_order": {"agree": 9, "disagree": 0, "too_close_to_tell": 1}, "mean_difference": 0.016, "mean_absolute_difference_as_percent_of_the_mean_size": 0.7, "mean_absolute_difference_in_changes_between_members_as_percent_of_their_mean_size": 6.1}, "B2GP-PLYP-D3(BJ) against ωB97M-V": {"on_each_member's_sign": {"agree": 5, "disagree": 0}, "on_each_pair's_order": {"agree": 9, "disagree": 0, "too_close_to_tell": 1}, "mean_difference": 0.082, "mean_absolute_difference_as_percent_of_the_mean_size": 0.8, "mean_absolute_difference_in_changes_between_members_as_percent_of_their_mean_size": 5.4}, "CCSD(T) against ωB97M-V": {"on_each_member's_sign": {"agree": 5, "disagree": 0}, "on_each_pair's_order": {"agree": 9, "disagree": 0, "too_close_to_tell": 1}, "mean_difference": 0.202, "mean_absolute_difference_as_percent_of_the_mean_size": 1.8, "mean_absolute_difference_in_changes_between_members_as_percent_of_their_mean_size": 6.0}}}, {"quantity": "the threshold at 0 K of dissociative attachment, with the electron on what remains, in eV", "methods_and_checks": ["A threshold is the least energy that an electron has to bring for the parts at rest, with no barrier or resonance calculated, and a negative one means that the step gives out energy. Single points in PySCF, in a triple-zeta basis with diffuse functions (quadruple zeta for CCSD(T)), on ωB97X-D3(BJ) structures, with a shared spin–orbit shift and, unless the value is vertical, zero-point energy. A member may never have been made. Each ion has the lowest form that any start reached. Other isomers weren't searched for, and may lie lower. Thresholds of attachment aren't checked against measurements."], "members": [{"member": "e⁻ + ZnMe(OiPr) → ZnMe⁻ + OiPr", "ωB97M-V": 2.99, "PBE0-D3(BJ)": 2.87, "r²SCAN-D4": 2.92, "B2GP-PLYP-D3(BJ)": 3.1, "CCSD(T)": 3.2}, {"member": "e⁻ + InMe(OiPr) → InMe⁻ + OiPr", "ωB97M-V": 1.79, "PBE0-D3(BJ)": 1.65, "r²SCAN-D4": 1.7, "B2GP-PLYP-D3(BJ)": 1.85, "CCSD(T)": 1.82}], "agreement": {"margin": 0.05, "all methods": {"on_each_member's_sign": {"agree": 2, "disagree": 0}, "on_each_pair's_order": {"agree": 1, "disagree": 0}}, "PBE0-D3(BJ) against ωB97M-V": {"on_each_member's_sign": {"agree": 2, "disagree": 0}, "on_each_pair's_order": {"agree": 1, "disagree": 0}, "mean_difference": -0.13, "mean_absolute_difference_as_percent_of_the_mean_size": 5.4, "mean_absolute_difference_in_changes_between_members_as_percent_of_their_mean_size": 1.7}, "r²SCAN-D4 against ωB97M-V": {"on_each_member's_sign": {"agree": 2, "disagree": 0}, "on_each_pair's_order": {"agree": 1, "disagree": 0}, "mean_difference": -0.08, "mean_absolute_difference_as_percent_of_the_mean_size": 3.3, "mean_absolute_difference_in_changes_between_members_as_percent_of_their_mean_size": 1.7}, "B2GP-PLYP-D3(BJ) against ωB97M-V": {"on_each_member's_sign": {"agree": 2, "disagree": 0}, "on_each_pair's_order": {"agree": 1, "disagree": 0}, "mean_difference": 0.085, "mean_absolute_difference_as_percent_of_the_mean_size": 3.6, "mean_absolute_difference_in_changes_between_members_as_percent_of_their_mean_size": 4.2}, "CCSD(T) against ωB97M-V": {"on_each_member's_sign": {"agree": 2, "disagree": 0}, "on_each_pair's_order": {"agree": 1, "disagree": 0}, "mean_difference": 0.12, "mean_absolute_difference_as_percent_of_the_mean_size": 5.0, "mean_absolute_difference_in_changes_between_members_as_percent_of_their_mean_size": 15.0}}}]}